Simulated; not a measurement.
{"what": "Modifying a surface, as before an etch: N replaced by 3 F, on bare TiN(100)", "coverage": "4 exchanges in the cell, which is 5.6 per nm², or 1/2 for each (1×1) cell of the unreconstructed face", "series": "The coverage changes, through 1, 2, 4 and 6 in the cell.", "method": "Plane-wave PAW DFT in our DFT code, with a smooth cutoff centred on 570 eV, a shifted 4×4 mesh, a dipole correction, and Gaussian smearing of 0.2 eV, extrapolated to zero. Slabs and gases were relaxed in r²SCAN+rVV10. RPBE and rev-vdW-DF2 are single points on the r²SCAN+rVV10 structures and lattice, and of those only rev-vdW-DF2 has dispersion. The cell keeps the untreated lattice, so a modified layer can be strained. Energies have no zero-point, thermal or spin–orbit terms, and none is a barrier. Each slab's energy had a search for lower electronic states, spin-polarised ones included. Each gas is the lowest of a few shapes, in each functional's own lowest spin, which needn't be the measured ground state.", "starting_surface": "Ti₃₂N₃₂, over 71.4 Å². The slab was cut from the bulk crystal, with 4 atomic layers. The lowest 2 are held at the bulk's places.", "search": "Basin hopping with short anneals, on the learned potentials PET-MAD-XS and PET-MAD-S (1.6), which have no spin, tried 16,860 structures, with the added atoms on the surface, in its bonds and beneath it. From the lowest, 200 more were tried on another learned potential. The lowest structures on like materials, at a neighbouring coverage (after a further search) and with other added elements were also tried here, first on a learned potential. The surface's own atoms could move, but none was added or lost beyond the exchange, which fixes only the net composition. A structure didn't count if a molecule had come off, if two like added atoms had bonded, if one lay among the held atoms, or if it stood over 6 Å above the starting top. DFT calculated 19 of them and relaxed 4, with PET-MAD-S choosing the optimiser's steps. DFT ranked them without spin, apart from the few that had a search for lower states, and then tried 17 of the others again with spin. The lowest in this cell needn't be the real surface's form, nor one that it can reach.", "known_errors": "This surface's values haven't been checked against measurements. On elemental metals, r²SCAN+rVV10 overbound 14 measured adatoms by a mean 12% of their bonds (0.41 eV), and RPBE erred by 5%. Against nine measured enthalpies of reactions among main-group gases, the bare electronic energies were off by a mean 2% (0.16 eV) in r²SCAN+rVV10, 8% in RPBE, 5% in rev-vdW-DF2 and 2% in HSE06. Against four of tungsten's fluorides, which also lack spin–orbit coupling, r²SCAN+rVV10 overbound by a mean 7% (0.9 eV). Removal energies haven't been checked against measurements, and aren't etch rates. They can jump by several eV between coverages, with how well the hole heals. Of about 1,600 whose remaining atoms another calculation also reached, a fifth were over 10% lower with the rest in its lowest known form. RPBE's removal energies can be far below the others'. In one test each on Si, TiN and HfO₂, relaxing the slabs in RPBE at its own volume raised them by 1, 5 and 19% (up to 0.65 eV), which closed under a fifth of that difference. A second search, twice as hard and from another seed, ended over 0.05 eV a cell above or below the first in 3 of 78 plain overlayers, and in 33 of 76 rebuilt layers. Those 33 differed by a median 3% of the mean reaction energy (0.04 eV), and four by over 10%. On the same structures and one k-point, VASP differed from our DFT code by a mean 0.7% in both 173 reaction energies (0.01 eV) and 100 removal energies (0.03 eV). Lower structures can still have been missed. A rebuilt layer's shift of levels depends on the structure that its search ended in, which all the methods share. In 76 such layers a second search moved it by a mean 22% (0.24 eV) in r²SCAN+rVV10, and by up to 2 eV, with a change of sign. It moved 78 plain overlayers' shifts by a mean 4%, and seven of those by 0.05 to 0.5 eV. We relaxed six structures on this face again in r²SCAN+rVV10, on a slab with two more free layers. That raised their mean reaction energies by 1 to 5% (0.05 to 0.13 eV), and moved their changes of the work function by at most 4%.", "lowest_structure_in_r²SCAN+rVV10": "Back bonds broken in the cell, besides those of the atoms that were exchanged: 4. Added atoms that lie beneath a neighbour: 0. Atoms other than H, N, O, S and halogens that lie over 1.2 Å from the starting places that they best match: 2 Ti (up to 5.3 Å; 2 lifted by over 1.5 Å, and at most 2.5). New bonds among the surface's own atoms: 2 Ti–N.", "reaction_energies_eV (negative is downhill)": [{"reaction": "N(surface) + 3 HF(g) → 3 F(surface) + NH₃(g)", "mean_from_the_starting_surface": {"r²SCAN+rVV10": -3.83, "RPBE": -2.85, "rev-vdW-DF2": -3.19}, "methods_on_its_sign": "they agree", "mean_from_2_to_4_in_the_cell": {"r²SCAN+rVV10": -4.19, "RPBE": -3.18, "rev-vdW-DF2": -3.42}}, {"reaction": "N(surface) + 3/2 F₂(g) → 3 F(surface) + 1/2 N₂(g)", "mean_from_the_starting_surface": {"r²SCAN+rVV10": -11.27, "RPBE": -10.15, "rev-vdW-DF2": -10.48}, "methods_on_its_sign": "they agree"}], "taking_off_an_atom": {"about": "The energy to take one atom of the surface into the gas, alone or with ligands from within 5 Å. PET-MAD-S ranked up to 12 unlike atoms that have enough within that reach, mostly with only their own and the nearest others, and DFT relaxed what the easiest of those left behind. That had no further search, so each value is an upper bound on its reaction's energy in this cell. A lone atom was taken from a modified site. Bonds and moves are net changes, since a like atom can drop into the hole. Only these products were tried.", "from_this_surface": [{"leaves_as": "TiF(g)", "its_unpaired_electrons_in_r²SCAN+rVV10": 3, "energy_eV": {"r²SCAN+rVV10": 5.51, "RPBE": 4.48, "rev-vdW-DF2": 5.37}, "methods_on_the_sign": "they agree", "bonds_cut": {"Ti–N": 1, "Ti–F": 4}, "its_ligands": "It had 1 of its 1 ligand already.", "atoms_tried": 3, "largest_move_of_the_rest_Å": 0.38}, {"leaves_as": "TiF₄(g)", "its_unpaired_electrons_in_r²SCAN+rVV10": 0, "energy_eV": {"r²SCAN+rVV10": 2.83, "RPBE": 0.69, "rev-vdW-DF2": 1.75}, "methods_on_the_sign": "they agree", "bonds_cut": {"Ti–N": 1, "Ti–F": 5}, "its_ligands": "It had 4 of its 4 ligands, but by the net change it left 1 of those behind, and took 1 from other atoms.", "atoms_tried": 3, "largest_move_of_the_rest_Å": 0.44}, {"leaves_as": "NF₃(g)", "its_unpaired_electrons_in_r²SCAN+rVV10": 0, "energy_eV": {"r²SCAN+rVV10": 17.7, "RPBE": 15.19, "rev-vdW-DF2": 16.34}, "methods_on_the_sign": "they agree", "bonds_cut": {"Ti–N": 4, "Ti–F": 5}, "net_bonds_gained_by_the_rest": {"Ti–F": -1}, "its_ligands": "It had none of its 3 ligands, and took 3 from other atoms.", "atoms_tried": 2, "largest_move_of_the_rest_Å": 0.74}], "from_the_starting_surface": [{"leaves_as": "Ti(g)", "its_unpaired_electrons_in_r²SCAN+rVV10": 4, "energy_eV": {"r²SCAN+rVV10": 8.52, "RPBE": 8.07, "rev-vdW-DF2": 9.17}, "methods_on_the_sign": "they agree", "bonds_cut": {"Ti–N": 5}, "atoms_tried": 1, "largest_move_of_the_rest_Å": 0.13}]}, "the_modified_layer": {"about": "All in r²SCAN+rVV10, as means over each group. For the surface's own atoms, two numbers are the values before and after the modification. Bonds are judged by distance. A back bond joins two of the starting surface's atoms, other than H and terminal groups, and counts as broken once it's 25% longer or another atom has gone into it. ICOHP (more negative for a stronger covalent bond, and not a bond energy) and the bond order ICOBI come from our DFT code's own, still provisional projection, and compare only between bonds of the same elements. Bader's charges are left out where their basins are in doubt. Löwdin's depend on the projection, and show only trends.", "added_atoms": [{"atoms": "4 F, bonded to 3 Ti", "height_over_those_Å": 0.57, "Bader_charge_e": -0.79, "Löwdin_charge_e": -0.53, "F–Ti": {"length_Å": 2.147, "range_Å": [2.11, 2.19], "ICOHP_eV": -2.2, "ICOBI": 0.24}}, {"atoms": "4 F, bonded to 2 Ti", "height_over_those_Å": 0.77, "Bader_charge_e": -0.73, "Löwdin_charge_e": -0.49, "F–Ti": {"length_Å": 1.992, "range_Å": [1.97, 2.02], "ICOHP_eV": -3.25, "ICOBI": 0.38}}, {"atoms": "2 F, bonded to 4 Ti", "height_over_those_Å": 0.51, "Bader_charge_e": -0.82, "Löwdin_charge_e": -0.53, "F–Ti": {"length_Å": 2.247, "range_Å": [2.16, 2.33], "ICOHP_eV": -1.66, "ICOBI": 0.17}}, {"atoms": "2 F, bonded to 1 Ti", "height_over_those_Å": 1.75, "Bader_charge_e": -0.61, "Löwdin_charge_e": -0.38, "F–Ti": {"length_Å": 1.75, "ICOHP_eV": -6.62, "ICOBI": 0.99}}], "lowest_and_highest_added_atom_over_the_starting_top_Å": [-0.11, 4.07], "mean_distance_to_the_nearest_like_added_atom_Å": {"F": 2.86}, "the_surface's_atoms": [{"atoms": "4 Ti, bonded to 1 F of the added atoms", "rise_Å": -0.08, "Bader_charge_e": [1.78, 1.86], "change_of_Löwdin_charge_e": 0.09, "back_bonds_an_atom": {"before": 6.0, "kept": 5.0, "lost_in_the_exchange": 1.0}, "kept_back_bonds": {"to": "N", "length_Å": [2.111, 2.089], "ICOHP_eV": [-3.11, -3.42], "ICOBI": [0.426, 0.503]}}, {"atoms": "2 Ti, bonded to 2 F of the added atoms", "rise_Å": 0.04, "Bader_charge_e": [1.84, 1.82], "change_of_Löwdin_charge_e": 0.0, "back_bonds_an_atom": {"before": 5.0, "kept": 4.0, "lost_in_the_exchange": 1.0}, "kept_back_bonds": {"to": "N", "length_Å": [2.086, 2.069], "ICOHP_eV": [-3.54, -3.55], "ICOBI": [0.584, 0.536]}}, {"atoms": "4 Ti, bonded to 3 F of the added atoms", "rise_Å": 0.12, "Bader_charge_e": [1.84, 1.96], "change_of_Löwdin_charge_e": 0.16, "back_bonds_an_atom": {"before": 5.0, "kept": 3.0, "lost_in_the_exchange": 2.0}, "kept_back_bonds": {"to": "N", "length_Å": [2.074, 2.011], "ICOHP_eV": [-3.61, -4.17], "ICOBI": [0.598, 0.688]}}, {"atoms": "2 lifted Ti, bonded to 5 F of the added atoms", "rise_Å": 2.47, "Bader_charge_e": [1.84, 2.1], "change_of_Löwdin_charge_e": 0.49, "size_of_the_Hirshfeld_moment_μB": [0, 0.87], "back_bonds_an_atom": {"before": 5.0, "kept": 0.0, "broken": 2.0, "lost_in_the_exchange": 3.0, "new": {"N": 1.0}}}], "broken_back_bonds_in_the_cell": 4, "the_cell's_net_and_summed_absolute_moments_μB": {"after": [0.0, 2.0]}}, "levels_eV": {"work_function_before_and_after": {"r²SCAN+rVV10": [2.8, 5.75], "RPBE": [2.63, 5.23], "rev-vdW-DF2": [3.19, 5.55]}, "its_change": {"r²SCAN+rVV10": 2.95, "RPBE": 2.6, "rev-vdW-DF2": 2.36}}, "other_structures": {"others_that_r²SCAN+rVV10_relaxed_to_within_0.01_to_0.2_eV_a_cell": 0, "some_with_other_sites_or_bonds (which needn't be the next lowest)": [{"r²SCAN+rVV10_energy_above_this_one_eV_a_cell": 0.27, "added_atoms": "6 F bonded to 2 Ti; 2 F bonded to 1 Ti; 2 F bonded to 3 Ti; 2 F bonded to 4 Ti. Broken bonds of the surface's own: 2."}, {"r²SCAN+rVV10_energy_above_this_one_eV_a_cell": 2.68, "added_atoms": "5 F bonded to 1 Ti; 3 F bonded to 2 Ti; 3 F bonded to 4 Ti; 1 F bonded to 5 Ti. Broken bonds of the surface's own: 0."}]}, "structure": {"about": "Relaxed in r²SCAN+rVV10, in Cartesian Å, and without its 32 deepest atoms.", "cell": [[8.449, 0.0, 0.0], [0.0, 8.449, 0.0], [0.0, 0.0, 26.0]], "added": ["F 2.12 0.00 12.45", "F 2.11 4.23 12.45", "F 2.17 6.34 10.38", "F 2.06 2.11 10.38", "F 4.09 4.31 10.29", "F 0.14 0.08 10.29", "F 4.09 8.36 10.29", "F 0.14 4.14 10.29", "F 4.21 6.34 8.28", "F 0.01 2.11 8.28", "F 6.34 4.22 8.27", "F 6.34 0.00 8.27"], "others": ["Ti 2.11 0.00 10.70", "Ti 2.11 4.22 10.70", "N 2.11 4.22 8.44", "N 2.11 8.45 8.44", "Ti 0.07 4.44 8.35", "Ti 4.16 0.21 8.35", "Ti 4.16 4.01 8.35", "Ti 0.07 8.24 8.35", "N 0.05 6.34 8.30", "N 4.18 2.11 8.30", "Ti 2.06 6.34 8.27", "Ti 2.17 2.11 8.27", "N 8.43 4.21 6.29", "N 4.24 4.24 6.29", "N 8.43 0.01 6.29", "N 4.24 8.44 6.29", "Ti 2.11 4.22 6.29", "Ti 2.11 0.00 6.29", "N 2.14 6.34 6.24", "N 2.09 2.11 6.24", "Ti 8.35 6.34 6.20", "Ti 4.32 2.11 6.20", "N 6.33 6.34 6.19", "N 6.34 2.11 6.19", "Ti 6.34 4.22 6.16", "Ti 6.34 0.00 6.16", "Ti 4.33 6.34 6.10", "Ti 8.34 2.11 6.10"]}, "run_times": ["r²SCAN+rVV10 relaxation of the starting surface in our DFT code, with other functionals' single points (64 atoms): 906 s on 16 vCPUs (AMD EPYC).", "r²SCAN+rVV10 relaxations of a gas in our DFT code, with other functionals' single points, 8 runs (1 to 5 atoms): 56 to 1,892 s each on 8 vCPUs (AMD EPYC).", "relaxations with the treatment undone, on the learned potential PET-MAD-S (1.6): 81 s on 32 vCPUs (Intel Xeon).", "r²SCAN+rVV10 relaxations of the surfaces that products leave behind, in our DFT code, with other functionals' single points, 2 runs (63 to 68 atoms): 399 to 10,085 s each on 32 vCPUs (AMD EPYC, Intel Xeon).", "basin hopping on the learned potentials PET-MAD-XS and PET-MAD-S (1.6), 3 runs (72 atoms): 1,085 to 2,475 s each on 16 vCPUs (AMD EPYC, Intel Xeon).", "random changes to structures, with no calculation: 7 s on 4 vCPUs (AMD EPYC).", "relaxations with a learned potential, and not DFT, 3 runs (72 atoms): 1 to 26 s each on one shared H100.", "r²SCAN+rVV10 relaxations of a coverage's candidates in our DFT code, with other functionals' single points, 2 runs (72 atoms): 1,676 to 7,379 s each on 32 vCPUs (AMD EPYC, Intel Xeon).", "a look for atoms to remove, on the learned potential PET-MAD-S (1.6): 28 s on 32 vCPUs (AMD EPYC 9755)."]}